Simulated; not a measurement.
{"formula": "ZrSeI", "space_group": "Pmmn", "property": "optical response and colour of a metal", "method": {"name": "r²SCAN+rVV10", "program": "dft", "known_error": "In our tests on 21 metals, its reflectance near 633 nm missed the measured one by 4 percentage points in the median, but by 19 to 28 in copper, TiN and AuAl₂, and in an earlier test by 38 in VN."}, "notes": ["The spectrum is that of independent particles, without local fields or spin–orbit coupling. The free electrons' damping isn't calculated, but taken as 0.1 eV. The transitions between bands are smeared by 0.1 eV, and their lifetimes, which would smooth peaks and dips, are left out.", "A reflectance is a flat surface's at normal incidence, and the colour is that of its mirror reflection in daylight. They and ε are means over polarisations. The film is free-standing and has that mean ε, and the sunlight is AM1.5G. The sphere is far smaller than the wavelength, and a value for a range is a mean over photon energy. The dip is the lowest clear local minimum from 390 to 750 nm, and its place is only rough.", "Local fields would change ε most for light polarised perpendicular to its layers.", "The lowest plasmon is taken as the first energy at which ε₁ rises through zero with an ε₂ under 2, or under 5 if that zero is sharp. The strongest peak of energy loss can lie far higher."], "structure": {"origin_choice": 2, "cell": {"a": 3.898, "b": 5.288, "c": 8.425}, "sites": [["Zr", "2a", 0.25, 0.25, 0.0949], ["Se", "2b", 0.25, 0.75, 0.1298], ["I", "2b", 0.25, 0.75, 0.6427]], "relaxed_in": "r²SCAN+rVV10", "starting_structure": "a calculated one from the Alexandria database"}, "values": {"unscreened_plasma_energy_of_free_electrons_eV": 3.6, "least_unscreened_plasma_energy_over_polarisations_eV": 0.42, "polarisation_of_plasmon_and_onset": "along b", "lowest_plasmon_eV": 1.81, "interband_onset_eV": null, "width_of_clear_window_above_plasmon_eV": 0.07, "reflectance_percent": {"450 nm": 28, "550 nm": 30, "633 nm": 23, "650 nm": 21}, "permittivity_at_633_nm": {"ε1": 7.6, "ε2": 2.4}, "dip_in_reflectance": {"wavelength_nm": 670, "reflectance_percent": 20}, "interband_ε2": {"0.5 eV": 1.3, "0.75 eV": 0.57, "1 eV": 0.49, "1.25 eV": 0.71, "1.5 eV": 0.99, "2 eV": 2.7, "3 eV": 5.4, "5 eV": 6.1}, "colour_CIELAB": {"L*": 61, "a*": -8, "b*": 1, "C*": 8}, "sunlight_absorbed_by_an_opaque_piece_percent": 62, "daylight_through_a_10_nm_film_percent": 57, "width_of_hyperbolic_range_eV": 1.45, "absorption_of_a_small_sphere_in_water_um2_per_um3": {"400 to 700 nm": 14, "700 to 1350 nm": 14}, "mean_interband_ε2_from_800_to_2500_nm": 0.72}, "ground_state": {"method": "r²SCAN+rVV10", "program": "dft", "energy_above_hull_meV_per_atom": 7, "magnetic_order": "none"}, "notes_on_the_results": {"notes": ["The free electrons' plasma energy is 3.60 eV (3.1 along a, 5.4 along b and 0.4 along c). The plasmon is given for light polarised along b, where the crystal conducts best. With the transitions between bands, the lowest plasmon lies at 1.81 eV, where that polarisation's ε₁ rises through zero and ε₂, with the free electrons' part, is 1.1. By axis, the lowest plasmons are: 1.11 eV along a, 1.81 eV along b and none under 8 eV along c.", "Up to 8 eV, the mean ε₂ of the transitions between bands has local peaks of 6.7 at 2.6 eV, 8.5 at 5.4 eV and 6.5 at 7.2 eV. For light polarised along b, the ε₂ of the transitions between bands is already over 1 at 0.3 eV, the lowest energy that is looked at, so no onset is given. But it falls under 1 higher up. Counting only energies below 5 eV, it stays there longest from 0.54 eV, and that stretch ends at 1.88 eV. It stays under 1 from the plasmon up to 1.88 eV, which is a clear window of 0.07 eV, less than the transitions are smeared by.", "At 633 nm, by axis, ε is 8.6 + 2.3i along a, 2.5 + 2.4i along b and 12 + 2.6i along c. Depending on the polarisation, it reflects 25% along a, 13% along b and 31% along c, a contrast of 18 points.", "Between 0.5 and 5 eV, a small sphere of it in water absorbs with its most prominent peak at 1.60 eV, where its cross-section for each volume is 54 μm² per μm³ and ε is −3.6 + 1.1i for the polarisation that absorbs most. The sphere's plasmon needs ε₁ near −3.5 and a small ε₂.", "From 0.3 eV, the lowest energy that is looked at, to 1.75 eV the crystal is hyperbolic: ε₁ is negative for one polarisation and positive for another, and in both larger in size than ε₂. The loss matters least at 1.06 eV, where ε is −1.0 + 1.3i along a, −19 + 2.7i along b and 8.8 + 0.77i along c. Its upper end is set by the negative ε₁, and just beyond it ε is −0.90 + 1.0i along b."]}, "run_times": {"this_property": ["r²SCAN+rVV10 single point with independent-particle optics (6 atoms, 360 k-points, 180-point k-mesh for the optics, 105 bands, k·p interpolation between the k-points): 72 s on 4 vCPUs (Intel Xeon)."]}}